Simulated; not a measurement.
{"formula": "Li8NpTe6", "space_group": "R-3", "property": "magnetic ground state among collinear orders", "method": {"name": "r²SCAN+rVV10", "program": "dft", "known_error": "On compounds of Ce, Yb and the actinides in our tests, it told rightly whether a magnet has a net moment or is an antiferromagnet in 29 of 41, and gave moments to 30 of 43 that have no magnetic order."}, "notes": ["The moments are spins alone, and a site's is that within a sphere whose radius is about 0.4 of its atom's shortest bond.", "The values with spin–orbit coupling rest on a further run, with no atom moved and the spins started along c. All the others leave it out. A small change in an actinide's spin doesn't show that the coupling matters little.", "A partly filled 5f shell has several states in r²SCAN, and a calculation can end in one that is up to 0.1 eV per atom above the lowest, with another gap and another ranking of the magnetic orders.", "The moments on neptunium are the spins alone, without the orbital moment, which opposes the spin and is usually as large or larger. The real moments on neptunium, and their order, may be quite different, or they may vanish.", "With moments on an open 5f shell, the gap in r²SCAN+rVV10 was typically one to two thirds of HSE06's in our tests, both without spin–orbit coupling, which may narrow them.", "With spin–orbit coupling a gap in r²SCAN+rVV10 is usually too narrow, so it needn't be nearer the real one than the gap without."], "caution": "Some of these results are doubtful; see the notes after them.", "values": {"magnetic_order": "antiferromagnetic", "kind_of_order_is_decided_in_this_method": true, "net_moment_μB_per_formula_unit": 0.0, "site_moments_μB": {"Np": [3.27, -3.27], "Te": [0.03, -0.03]}, "with_spin_orbit": {"sizes_of_spin_moments_μB": {"Np": 3.1}}, "without_it_on_the_same_k_points": {"sizes_of_spin_moments_μB": {"Np": 3.27}}, "list_of_orders": [{"order": "the ground state's order (spins opposed in 2/3 of the Np–Np pairs at 7.73 Å and 2/3 at 8.47 Å)", "energy_meV_per_magnetic_atom": -4.2}, {"order": "spins opposed in 2/3 of the Np–Np pairs at 7.73 Å and 1/3 at 8.47 Å", "energy_meV_per_magnetic_atom": -3.6}, {"order": "spins opposed in none of the Np–Np pairs at 7.73 Å and all at 8.47 Å", "energy_meV_per_magnetic_atom": -3.0}, {"order": "parallel spins", "energy_meV_per_magnetic_atom": 0}]}, "structure": {"cell": {"a": 7.734, "c": 21.604}, "sites": [["Li", "6c", 0, 0, 0.3343], ["Li", "18f", 0.0043, 0.3277, 0.2096], ["Np", "3a", 0, 0, 0], ["Te", "18f", 0.0041, 0.3288, 0.0794]], "relaxed_in": "r²SCAN+rVV10", "starting_structure": "a calculated one from the Alexandria database"}, "ground_state": {"method": "r²SCAN+rVV10", "program": "dft", "energy_above_hull_meV_per_atom": 43}, "notes_on_the_results": {"notes": ["By their coarse meshes of k-points, the list's energies can be several meV off.", "Spins are opposed in 2/3 of the Np–Np pairs at 7.73 Å and in 2/3 at 8.47 Å. The spins form alternating (012) layers, 5.7 Å apart. With its spins parallel, the net moment is 3.00 μB per formula unit, which counts the spin outside the spheres too.", "This is the lowest state found from four collinear starts. The list's distances and energies, per Np, are from rougher runs with fewer k-points, on the structure relaxed from parallel spins. With the full k-points, and relaxed only where that promised a gain, this state lies 4.2 meV per Np below parallel spins. Relaxing this order promised next to no gain, so its structure is the one to which the parallel start relaxed.", "The ground state's band edges weren't searched for again with spin–orbit coupling, so its gap with that may be too wide."]}}